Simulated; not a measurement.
{"formula": "NaCu6Se4", "space_group": "R-3m", "property": "relaxed structure and formation energy", "method": {"name": "r²SCAN", "program": "dft", "known_error": "On compounds other than oxides and halides in our tests, it missed measured formation enthalpies by 0.06 eV per atom and volumes by 1.6% on average. Its competing phases and elements may have used any of our builds. Put on one zero, their energies agreed within 0.13 meV per atom in nine of ten, but about one magnetic run in fifty ended in another state."}, "notes": ["A learned potential took the relaxation's first steps, and DFT finished it. No distortion of lower symmetry was looked for, except any that an order of spins or orbitals brings, so the crystal may be unstable against one.", "The hull is built from a list of measured and predicted phases of these elements, in the same method. Most of those were relaxed by a learned potential and then loosely by DFT, which in a few left the potential's cell as it was.", "In our tests the cohesive energies of 22 transition metals missed by 0.4 eV per atom on average, and a compound carries its elements' errors in proportion.", "The states at the Fermi level are averaged over about 0.1 eV.", "A label such as Cu1 counts that element's sites, in the structure's order.", "The formation energy is relative to bcc Na, fcc Cu and trigonal Se."], "values": {"formation_energy_eV_per_atom": -0.304, "energy_above_hull_meV_per_atom": 43, "cohesive_energy_eV_per_atom": 3.44, "band_gap_eV": 0.0, "states_at_fermi_level_per_eV_per_atom": 0.34, "unenhanced_sommerfeld_coefficient_mJ_per_K2_per_mol_of_atoms": 0.8, "density_g_per_cm3": 6.16, "volume_Å3_per_atom": 17.66, "magnetic_order": "none", "dimensions_of_bonding": 3, "is_polar": false, "nearest_neighbours_Å": {"Cu–Se": 2.38, "Na–Se": 3.0}, "neighbours": {"Na": "6 Se at 3.00 Å [NaSe₆ octahedron, angles 84 to 96°]", "Cu1": "4 Se (1 at 2.45 and 3 at 2.50 Å) and 6 Cu (3 at 2.79 and 3 at 2.98 Å) [CuSe₄ tetrahedron]", "Cu2": "4 Se (3 at 2.40 and 1 at 2.74 Å) and 3 Cu at 2.94 Å [CuSe₄ tetrahedron, uneven bonds, angles 104 to 114°]", "Cu3": "4 Se (1 at 2.38 and 3 at 2.51 Å) and 6 Cu (3 at 2.94 and 3 at 2.98 Å) [CuSe₄ tetrahedron]", "Se1": "8 Cu at 2.45 to 2.74 Å", "Se2": "4 Cu (1 at 2.38 and 3 at 2.40 Å) and 3 Na at 3.00 Å"}, "shortest_distances_of_other_pairs_Å": {"Na–Cu": 3.4}, "lowest_mixture_of_other_formulas": [{"formula": "Cu3Se2", "space_group": "P-42_1m", "share_of_atoms": 0.606, "formation_energy_eV_per_atom": -0.191, "structure_is_from": "the Materials Project"}, {"formula": "Na3Cu4Se4", "space_group": "Pbam", "share_of_atoms": 0.333, "formation_energy_eV_per_atom": -0.692, "structure_is_by_analogy": true}, {"formula": "Cu", "share_of_atoms": 0.061}], "energy_above_that_mixture_meV_per_atom": 43}, "structure": {"cell": {"a": 4.032, "c": 41.386}, "sites": [["Na", "3a", 0, 0, 0], ["Cu", "6c", 0, 0, 0.1481], ["Cu", "6c", 0, 0, 0.2736], ["Cu", "6c", 0, 0, 0.4365], ["Se", "6c", 0, 0, 0.2073], ["Se", "6c", 0, 0, 0.3791]], "relaxed_in": "r²SCAN", "before_relaxation": {"source": "a calculated one from the Materials Cloud three-dimensional crystals database, as copied in the data set Massive Atomic Diversity", "space_group": "R-3m", "cell": {"a": 3.994, "c": 41.001}, "sites": [["Na", "3a", 0, 0, 0], ["Cu", "6c", 0, 0, 0.1478], ["Cu", "6c", 0, 0, 0.272], ["Cu", "6c", 0, 0, 0.4369], ["Se", "6c", 0, 0, 0.2074], ["Se", "6c", 0, 0, 0.3793]]}}, "notes_on_the_results": {"notes": ["Through its 6 Se, Na shares edges with 6 Na and 6 Cu, and corners with 12 Cu. Through its 4 Se, Cu1 shares edges with 6 Cu, and corners with 16 Cu (Cu–Se–Cu 107 to 180°). Through its 4 Se, Cu2 shares edges with 3 Na and 3 Cu, and corners with 3 Na and 10 Cu (Cu–Se–Cu 111 to 180°). Through its 4 Se, Cu3 shares edges with 6 Cu, and corners with 3 Na and 12 Cu (Cu–Se–Cu 107 to 179°).", "Another structure of this formula, one from Alexandria in space group I4/mmm, lies 13 meV per atom above the crystal.", "No lower state came from starting with parallel or opposed spins."]}, "run_times": {"relaxation_and_ground_state": ["r²SCAN single point, 8 runs (11 atoms): from 12 s (196 k-points, light settings) to 27 s (196 k-points, spin-polarised, light settings) on 4 vCPUs (AMD EPYC), summing to 2.4 min.", "r²SCAN single point, 3 runs (22 atoms, spin-polarised, light settings): from 12 s to 24 s (both of those: 100 k-points) on 16 vCPUs (AMD EPYC), summing to 59 s.", "r²SCAN relaxation (11 atoms, 200 k-points, 5 steps): 16 s on 16 vCPUs (AMD EPYC).", "r²SCAN single point with band energies (11 atoms, 256 k-points, bands at 111 k-points): 11 s on 16 vCPUs (AMD EPYC).", "Together these used 33 vCPU-minutes."]}}